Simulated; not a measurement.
{"formula": "C7H11NOS", "space_group": "P-1", "property": "electric field gradients and quadrupole couplings", "method": {"name": "r²SCAN+rVV10", "program": "dft", "known_error": "In our tests on 74 crystals, 83 quadrupole couplings of various elements lay typically 10% from the measured ones, and within 25% four times in five, though small ones can be far off."}, "notes": ["The gradients are for atoms at rest. Vzz is the tensor's principal value of largest size. A coupling is the size of eQVzz/h, for the isotope's tabulated quadrupole moment Q (Stone, IAEA, INDC(NDS)-0833, 2021). A site's number counts its element's sites in the structure's order.", "Our tests had no ²H, and no ¹⁴N in a molecule. Where water or a CH₃, NH₃ or NH₄ group turns, a measured coupling is an average, and can be far smaller.", "The remaining notes are on the crystal's structure and ground state.", "In a crystal of molecules, the gap in r²SCAN+rVV10 was typically 35 to 45% narrower than by G₀W₀ in our tests."], "caution": "Some of these results are doubtful; see the notes after them.", "values": {"sites": {"C1": {"Vzz_1e21_V_per_m2": -0.71, "asymmetry": 0.89}, "C2": {"Vzz_1e21_V_per_m2": 2.48, "asymmetry": 0.42}, "C3": {"Vzz_1e21_V_per_m2": 2.48, "asymmetry": 0.38}, "C4": {"Vzz_1e21_V_per_m2": -1.0, "asymmetry": 0.56}, "C5": {"Vzz_1e21_V_per_m2": 2.51, "asymmetry": 0.26}, "C6": {"Vzz_1e21_V_per_m2": 3.82, "asymmetry": 0.44}, "C7": {"Vzz_1e21_V_per_m2": 0.92, "asymmetry": 0.23}, "H1": {"Vzz_1e21_V_per_m2": 2.61, "asymmetry": 0.06, "isotope": "2H", "quadrupole_coupling_size_MHz": 0.18, "highest_NQR_line_MHz": 0.138}, "H2": {"Vzz_1e21_V_per_m2": 2.78, "asymmetry": 0.04, "isotope": "2H", "quadrupole_coupling_size_MHz": 0.192, "highest_NQR_line_MHz": 0.146}, "H3": {"Vzz_1e21_V_per_m2": 2.6, "asymmetry": 0.0, "isotope": "2H", "quadrupole_coupling_size_MHz": 0.18, "highest_NQR_line_MHz": 0.135}, "H4": {"Vzz_1e21_V_per_m2": 2.64, "asymmetry": 0.02, "isotope": "2H", "quadrupole_coupling_size_MHz": 0.183, "highest_NQR_line_MHz": 0.138}, "H5": {"Vzz_1e21_V_per_m2": 2.79, "asymmetry": 0.02, "isotope": "2H", "quadrupole_coupling_size_MHz": 0.193, "highest_NQR_line_MHz": 0.145}, "H6": {"Vzz_1e21_V_per_m2": 2.7, "asymmetry": 0.02, "isotope": "2H", "quadrupole_coupling_size_MHz": 0.186, "highest_NQR_line_MHz": 0.141}, "H7": {"Vzz_1e21_V_per_m2": 2.72, "asymmetry": 0.01, "isotope": "2H", "quadrupole_coupling_size_MHz": 0.188, "highest_NQR_line_MHz": 0.141}, "H8": {"Vzz_1e21_V_per_m2": 2.68, "asymmetry": 0.19, "isotope": "2H", "quadrupole_coupling_size_MHz": 0.185, "highest_NQR_line_MHz": 0.148}, "H9": {"Vzz_1e21_V_per_m2": 2.81, "asymmetry": 0.03, "isotope": "2H", "quadrupole_coupling_size_MHz": 0.195, "highest_NQR_line_MHz": 0.148}, "H10": {"Vzz_1e21_V_per_m2": 2.69, "asymmetry": 0.04, "isotope": "2H", "quadrupole_coupling_size_MHz": 0.186, "highest_NQR_line_MHz": 0.141}, "H11": {"Vzz_1e21_V_per_m2": 2.83, "asymmetry": 0.04, "isotope": "2H", "quadrupole_coupling_size_MHz": 0.196, "highest_NQR_line_MHz": 0.149}, "O": {"Vzz_1e21_V_per_m2": -13.0, "asymmetry": 0.53, "isotope": "17O", "quadrupole_coupling_size_MHz": 8.05, "highest_NQR_line_MHz": 2.3}, "N": {"Vzz_1e21_V_per_m2": -6.58, "asymmetry": 0.38, "Vzz_axis": "at 88° to the line to its nearest atom, an H", "isotope": "14N", "quadrupole_coupling_size_MHz": 3.25, "highest_NQR_line_MHz": 2.75}, "S": {"Vzz_1e21_V_per_m2": -25.1, "asymmetry": 0.57, "isotope": "33S", "quadrupole_coupling_size_MHz": 42.1, "highest_NQR_line_MHz": 22.2}}}, "structure": {"cell": {"a": 5.44, "b": 6.192, "c": 10.877, "alpha": 102.76, "beta": 90.19, "gamma": 100.42}, "sites": [["C", "2i", 0.0387, 0.3434, 0.1602], ["C", "2i", 0.0622, 0.0467, 0.8138], ["C", "2i", 0.1287, 0.2528, 0.3722], ["C", "2i", 0.1309, 0.1788, 0.2281], ["C", "2i", 0.1862, 0.1093, 0.6963], ["C", "2i", 0.1995, 0.7838, 0.9119], ["C", "2i", 0.4397, 0.2629, 0.7212], ["H", "2i", -0.0248, 0.1862, 0.8626], ["H", "2i", -0.002, 0.4921, 0.2261], ["H", "2i", 0.0563, 0.1872, 0.6509], ["H", "2i", 0.171, 0.4042, 0.0944], ["H", "2i", 0.1842, 0.4346, 0.4064], ["H", "2i", 0.2504, 0.1693, 0.4184], ["H", "2i", 0.319, 0.1554, 0.2006], ["H", "2i", 0.3904, 0.114, 0.9431], ["H", "2i", 0.422, 0.8199, 0.2443], ["H", "2i", 0.4276, 0.4144, 0.7931], ["H", "2i", 0.4941, 0.6877, 0.3648], ["O", "2i", 0.3357, 0.704, 0.9746], ["N", "2i", 0.2382, 0.9974, 0.8992], ["S", "2i", 0.1914, 0.8387, 0.5882]], "relaxed_in": "r²SCAN+rVV10", "starting_structure": "a measured one from the Crystallography Open Database"}, "ground_state": {"method": "r²SCAN+rVV10", "program": "dft", "energy_above_hull_meV_per_atom": 103, "magnetic_order": "none"}, "notes_on_the_results": {"notes": ["By Löwdin's projections, N's p orbital along the axis of Vzz holds 1.59 electrons, and the two across it 1.24 each on average. These counts move charge from anions to cations, so they compare only between sites with like neighbours, and to about 0.03 electron. In our tests such counts followed large changes of a gradient, but not always those of about 10%.", "Where the asymmetry is near 1, Vzz's sign and axis say little.", "The remaining notes are on the crystal's structure and ground state.", "Its volume ends 7% smaller than in the measured structure from which it began. The calculation leaves out thermal and zero-point expansion."]}, "run_times": {"this_property": ["r²SCAN+rVV10 single point with electric field gradients (42 atoms, 120 k-points): 11 s on 16 vCPUs (AMD EPYC).", "r²SCAN+rVV10 single point (42 atoms, 120 k-points): 18 s on 16 vCPUs (AMD EPYC).", "Together these used 7.7 vCPU-minutes."]}}